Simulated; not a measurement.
{"fragment": "Ir(MeCp)(cod)", "formula": "IrC14H19", "covered_by": "O*, 12 in the cell, or 7.4 a nm²", "abbreviations": {"MeCp": "methylcyclopentadienyl, C6H7", "cod": "1,5-cyclooctadiene, C8H12"}, "face": "Ir(111)", "about": "Part of a network of reactions for the thermal atomic layer deposition of Ir on itself. The slab was cut from the crystal at rev-vdW-DF2's lattice (a = 3.859 Å), and is 11.1 Å thick, with its lowest 67% of atoms held. In rev-vdW-DF2's tests of this slab with Cl, CO and an adatom, a finer k-mesh than the energies' moved an energy of adsorption by up to 0.02 eV (1.0%), a wider cell (where the site was the same) by 0.05 eV (2.3%), and more held layers by 0.06 eV (2.9%), where the percentages are of those energies' mean size.", "method": "Plane-wave PAW DFT in our DFT code. rev-vdW-DF2 made the structures and vibrations, from starts that learned potentials proposed, and r²SCAN+rVV10, optB88-vdW and RPBE are single points on those structures. optB88-vdW is close kin to rev-vdW-DF2, so their agreement shows little. RPBE has no dispersion, so it binds large fragments too weakly, to the slab and to each other. A star marks what is adsorbed. Energies are electronic, with no zero-point energy unless they say so. PET-MAD ran with D3 dispersion. The slab is Ir150, with its lowest 100 atoms held, in a cell of 1.61 nm² by 32.5 Å, with a dipole correction. Its k-mesh is 2×2 shifted for structures and 3×3 shifted for energies, which are extrapolated from a Gaussian smearing of 0.2 eV. Each energy had a search for lower electronic states. rev-vdW-DF2's also tested for a magnet, and the other methods have spin only where it found one. In a bond or a structure the slab's atoms are marked (s) and the layer's (l), and z is from the slab's highest atom under the layer alone. Atoms count as bonded within 1.22 times the sum of their covalent radii plus 0.1 Å, and hollows of different stacking aren't told apart. Wavenumbers are with the slab held still, so by the reduced mass the stretch of a bond to one of its atoms is too low, by up to about half where that atom is much the lighter. The layer is held still too, so the stretch of a heavy atom's bond to one of its light atoms can be several times too low. The layer's copies are spectators, and whatever the equation names is added to them. Every structure has that same count, which stay whole on the slab but are arranged anew, and its energy is taken against the layer alone, as its own search arranged it, which needn't be the lowest way. What is added can squeeze the spectators into the rest of a small cell, which can cost more than on a wide face at this coverage. Only a metal atom that is added, bare or in a complex, may bond to spectators, and not if one of its ligands is their like. Any other bond to one counts as another species, and so as another step. Whether such a layer would form, or last at a process's temperature, isn't tested here.", "the_layer_alone_in_rev-vdW-DF2": {"copies_by_their_bonds": {"O to 3 Ir": 12}}, "known_errors": ["Against 9 binding energies of H, O and small molecules on Ru, Rh and Ir, derived from measurements, the mean absolute error was 0.33 eV (29% of the mean size) in rev-vdW-DF2, 0.49 (43%) in r²SCAN+rVV10, 0.33 (29%) in optB88-vdW and 0.29 (25%) in RPBE. In rev-vdW-DF2, all of them were too strong. RPBE's error is mostly that of NH₃ and two alkanes, which it binds too weakly or not at all. In rev-vdW-DF2, 7 differences between them of over 0.2 eV (0.61 on average) were 25% off, and 100% had the right sign. So rev-vdW-DF2 missed our pass mark (0.2 eV and 25%, with differences under 50% off and 85% right in sign). Trends between faces are barely tested. No measured case had a halogen, a precursor or a large ligand, or was on Mo or a compound.", "In all 26 whole reactions that were checked against tabulated enthalpies (of metal halides, carbonyls and RuO₄), all four methods put the way from the gaseous precursor to the film too far uphill, by a mean 1.6 to 1.9 eV a molecule (47% to 57% of the mean size). Their spread doesn't show this error, and how it's shared among the steps is unknown.", "That check is of clean faces. Among spectators only two values were checked, water's binding among O on Ru and CO's barrier to burning among O on Rh (with 0.44 of a layer, against the measured 0.5), and the mean absolute error was 0.18 eV (20% of the mean size) in rev-vdW-DF2, 0.33 (37%) in r²SCAN+rVV10, 0.18 (21%) in optB88-vdW and 0.27 (30%) in RPBE. These are too few for a pass.", "A lower arrangement may exist. A fragment that is no step's reactant has seldom had such a start.", "Of 161 random states and tops on covered faces, a search twice as long from another seed found one lower by over 0.1 eV for 29 (18%), by 1.12 eV at most, and only a higher one for 25. It found one for 1 of the 2 that had none.", "In 14 random cases with no spin in the narrower cells, VASP's r²SCAN+rVV10 gave the saddles' heights over their two ends within 0.008 eV of this program's on average (1.0% of their mean size), and 0.04 eV at worst."], "search": "The learned potential PET-MAD relaxed 56 starts, and then 48 changes to the lowest. The starts brought the free molecule down onto the layer or into a hole in it, or took its poses from the clean face, so a lower form may lie behind a barrier. Another learned potential relaxed the lowest again. DFT relaxed 4 of the proposed structures.", "reaction": "Ir(MeCp)(cod)(g) → Ir(MeCp)(cod)*", "its_energy_eV": {"covered": {"rev-vdW-DF2": -1.27, "r²SCAN+rVV10": -1.5, "optB88-vdW": -1.52, "RPBE": 0.19, "range": "1.71 eV, 153% of their mean size (0.25 eV without RPBE)", "signs": "differ, but only by RPBE's"}, "clean": {"rev-vdW-DF2": -1.29, "r²SCAN+rVV10": -1.65, "optB88-vdW": -1.37, "RPBE": 0.44}}, "rise_from_the_clean_face_eV": {"rev-vdW-DF2": 0.03, "r²SCAN+rVV10": 0.14, "optB88-vdW": -0.15, "RPBE": -0.25, "range": "0.39 eV, 274% of their mean size (0.29 eV without RPBE)", "signs": "differ"}, "in_rev-vdW-DF2": {"bonded": "no bond to the slab", "bonded_on_the_clean_face": "C to 1 Ir", "bonds_to_the_slab_Å": "none, and the nearest contact is 2.40 Å", "own_bonds_Å": {"Ir1–C6": 2.32, "C2–C6": 1.49, "Ir1–C7": 2.27, "C6–C7": 1.43, "Ir1–C9": 2.2, "C7–C9": 1.44, "Ir1–C11": 2.23, "C9–C11": 1.44, "Ir1–C13": 2.24, "C6–C13": 1.44, "C11–C13": 1.44, "Ir1–C15": 2.16, "Ir1–C17": 2.15, "C15–C17": 1.43, "C17–C19": 1.52, "C19–C22": 1.53, "Ir1–C25": 2.13, "C22–C25": 1.51, "Ir1–C27": 2.15, "C25–C27": 1.43, "C27–C29": 1.53, "C15–C32": 1.51, "C29–C32": 1.54}, "bader_charge_e": 0.51, "bader_charges_e": {"Ir1": 0.56, "C2": 0.04, "C6": -0.05, "C7": -0.09, "C9": -0.11, "C11": -0.08, "C13": -0.11, "C15": -0.09, "C17": -0.13, "C19": 0.05, "C22": 0.06, "C25": -0.08, "C27": -0.09, "C29": 0.05, "C32": 0.05}, "work_function_eV": {"the_layer_alone": 6.26, "with_it": 4.74}, "wavenumbers_cm-1": "14 27 34 41 55 63 76 82 127 144 169 179 183 241 263 308 313 327 340 360 382 395 467 476 512 563 575 582 616 679 687 725 790 797 801 812 817 823 841 863 867 882 886 911 932 954 964 975 982 993 1006 1011 1025 1035 1051 1070 1131 1147 1161 1189 1203 1211 1213 1215 1274 1281 1307 1312 1323 1324 1345 1346 1366 1370 1402 1417 1422 1430 1430 1432 1441 1460 1462 2664 2898 2905 2935 2949 2956 2957 2960 2986 2996 3000 3005 3022 3029 3035 3127 3138 3146 3158", "to_the_nearest_spectators_Å": ["H14–O(l) 2.13", "H3–O(l) 2.27", "H20–O(l) 2.43"], "structure_Å": "Ir1 0.00 0.00 4.81; C2 0.09 -3.42 4.41; H3 0.43 -3.32 3.37; H4 0.96 -3.60 5.05; H5 -0.56 -4.31 4.45; C6 -0.68 -2.22 4.85; C7 -0.71 -1.67 6.17; H8 -0.13 -2.04 7.02; C9 -1.62 -0.56 6.18; H10 -1.88 0.04 7.05; C11 -2.18 -0.43 4.87; H12 -2.93 0.29 4.54; C13 -1.55 -1.42 4.04; H14 -1.76 -1.59 2.99; C15 1.77 -0.24 3.59; H16 1.69 -1.17 3.02; C17 1.00 0.87 3.12; H18 0.36 0.67 2.23; C19 1.40 2.32 3.32; H20 2.49 2.41 3.40; H21 1.12 2.90 2.43; C22 0.69 2.94 4.54; H23 -0.29 3.34 4.23; H24 1.27 3.80 4.93; C25 0.45 1.92 5.63; H26 -0.31 2.20 6.36; C27 1.44 0.97 6.08; H28 1.31 0.60 7.10; C29 2.87 0.92 5.56; H30 3.54 0.62 6.39; H31 3.19 1.92 5.26; C32 3.04 -0.09 4.40; H33 3.88 0.20 3.74; H34 3.30 -1.08 4.81; O(l) -1.89 -2.80 1.23; O(l) 0.92 -2.69 1.25; O(l) 3.52 1.99 1.23"}, "notes": ["Ir(MeCp)(cod)* is bound differently on the clean face (C to 1 Ir), so the two faces' values are of unlike states."], "doubts": ["Some of these results are doubtful; see the notes after them."], "notes_on_the_results": {"doubts": ["Ir(MeCp)(cod)* has no bond to the surface, but a Bader charge of +0.51 e in rev-vdW-DF2. The energy of such a transfer of charge depends on the cell's area, and these functionals tend to overstate it."]}, "run_times": ["a search for a fragment's layers with the learned potential PET-MAD (179 atoms): 2,130 s on 16 vCPUs (AMD EPYC).", "anneals by molecular dynamics, and relaxations with a learned potential, and not DFT (162 atoms): 146 s on one shared H100.", "relaxations with a learned potential, and not DFT, 2 runs (162 to 196 atoms): 1 to 2 s each on one shared H100.", "rev-vdW-DF2 relaxation of a slab in our DFT code, 8 runs (162 to 196 atoms): 179 to 2,437 s each on 16 vCPUs (AMD EPYC, Intel Xeon).", "a run of our DFT code that needed more memory, 3 runs (162 to 196 atoms): 199 to 467 s each on 16 vCPUs (AMD EPYC, Intel Xeon).", "rev-vdW-DF2 single point on a slab in our DFT code, with a search for lower electronic states, 3 runs (162 to 196 atoms): 723 to 1,101 s each on 32 vCPUs (AMD EPYC, Intel Xeon).", "a search for a fragment's poses with the learned potential PET-MAD (184 atoms): 1,918 s on 16 vCPUs (AMD EPYC).", "a search for a fragment's poses among spectators with the learned potential PET-MAD (196 atoms): 1,057 s on 16 vCPUs (AMD EPYC).", "r²SCAN+rVV10 single point on a slab in our DFT code, with a search for lower electronic states, 2 runs (162 to 196 atoms): 968 to 1,607 s each on 16 vCPUs (AMD EPYC, Intel Xeon).", "optB88-vdW single point on a slab in our DFT code, with a search for lower electronic states, 2 runs (162 to 196 atoms): 267 to 464 s each on 16 vCPUs (AMD EPYC, Intel Xeon).", "RPBE single point on a slab in our DFT code, with a search for lower electronic states, 2 runs (162 to 196 atoms): 201 to 290 s each on 16 vCPUs (AMD EPYC).", "rev-vdW-DF2 single point on a slab in our DFT code, with a search for lower electronic states (162 atoms): 91 s on 16 vCPUs (AMD EPYC).", "rev-vdW-DF2 force constants of an adsorbate by finite differences in our DFT code, 6 runs (196 atoms): 2,640 to 6,579 s each on 16 vCPUs (AMD EPYC, Intel Xeon)."]}